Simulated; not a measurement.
{"step": "HI* → H* + I*", "covered_by": "O*, 12 in the cell, or 10.7 a nm²", "face": "Mo(110)", "about": "Part of a network of reactions for the thermal atomic layer deposition of Mo on itself. The slab was cut from the crystal at rev-vdW-DF2's lattice (a = 3.149 Å), and is 6.7 Å thick, with its lowest 50% of atoms held. In rev-vdW-DF2's tests of this slab with Cl, CO and an adatom, a finer k-mesh than the energies' moved an energy of adsorption by up to 0.03 eV (1.5%), a wider cell (where the site was the same) by 0.02 eV (0.8%), and more held layers by 0.02 eV (0.9%), where the percentages are of those energies' mean size. ", "method": "Plane-wave PAW DFT in our DFT code. rev-vdW-DF2 made the structures and vibrations, from starts that learned potentials proposed, and r²SCAN+rVV10, optB88-vdW and RPBE are single points on those structures. optB88-vdW is close kin to rev-vdW-DF2, so their agreement shows little. RPBE has no dispersion, so it binds large fragments too weakly, to the slab and to each other. A star marks what is adsorbed. Energies are electronic, with no zero-point energy unless they say so. PET-MAD ran with D3 dispersion. The slab is Mo64, with its lowest 32 atoms held, in a cell of 1.12 nm² by 22.5 Å, with a dipole correction. Its k-mesh is 2×2 shifted for structures and 3×3 for energies, which are extrapolated from a Gaussian smearing of 0.2 eV. Each energy had a search for lower electronic states. rev-vdW-DF2's also tested for a magnet, and the other methods have spin only where it found one. In a bond or a structure the slab's atoms are marked (s) and the layer's (l), and z is from the slab's highest atom under the layer alone. Atoms count as bonded within 1.22 times the sum of their covalent radii plus 0.1 Å, and hollows of different stacking aren't told apart. Wavenumbers are with the slab held still, so by the reduced mass the stretch of a bond to one of its atoms is too low, by up to about half where that atom is much the lighter. The layer is held still too, so the stretch of a heavy atom's bond to one of its light atoms can be several times too low. The layer's copies are spectators, and whatever the equation names is added to them. Every structure has that same count, which stay whole on the slab but are arranged anew, and its energy is taken against the layer alone, as its own search arranged it, which needn't be the lowest way. What is added can squeeze the spectators into the rest of a small cell, which can cost more than on a wide face at this coverage. Only a metal atom that is added, bare or in a complex, may bond to spectators, and not if one of its ligands is their like. Any other bond to one counts as another species, and so as another step. Whether such a layer would form, or last at a process's temperature, isn't tested here. Each reactant and product is at its lowest found, in a cell of its own with the whole layer.", "the_layer_alone_in_rev-vdW-DF2": {"copies_by_their_bonds": {"O to 3 Mo": 11, "O to 4 Mo": 1}}, "search": "The learned potential PET-MAD began 18 scans and 40 guesses with the bonds half made, tried tops in 112 further arrangements of the spectators, and refined the lowest. A further search put DFT's top on the clean face among the spectators. DFT tried only the lowest few paths, and a lower one may exist. Moves between sites, of the spectators too, are taken to be faster than the step.", "known_errors": ["Against 15 barriers of small molecules on Ru, Rh, Ir and NiAl, derived from measurements (three are those of functionals that match molecular beams, one of them RPBE), the mean absolute error was 0.41 eV (46% of the mean size) in rev-vdW-DF2, 0.50 (55%) in r²SCAN+rVV10, 0.35 (39%) in optB88-vdW and 0.16 (18%) in RPBE. On average rev-vdW-DF2 put the 7 from the gas 0.56 eV (77%) too low, the 5 splittings on the surface 0.29 eV (31%) too low and the 3 recombinations 0.28 eV (22%) too high. In rev-vdW-DF2, 29 differences between them of over 0.2 eV (0.87 on average) were 58% off, and 86% had the right sign. So rev-vdW-DF2 missed our pass mark (0.2 eV and 25%, with differences under 50% off and 85% right in sign). RPBE met it. Trends between faces are barely tested. No measured case had a halogen, a precursor or a large ligand, or was on Mo or a silicide.", "That check is of clean faces. Among spectators only two values were checked, water's binding among O on Ru and CO's barrier to burning among O on Rh (with 0.44 of a layer, against the measured 0.5), and the mean absolute error was 0.18 eV (20% of the mean size) in rev-vdW-DF2, 0.33 (37%) in r²SCAN+rVV10, 0.18 (21%) in optB88-vdW and 0.27 (30%) in RPBE. These are too few for a pass.", "A lower arrangement may exist. A fragment that is no step's reactant has seldom had such a start.", "Of 161 random states and tops on covered faces, a search twice as long from another seed found one lower by over 0.1 eV for 29 (18%), by 1.12 eV at most, and only a higher one for 25. It found one for 1 of the 2 that had none.", "In 14 random cases with no spin in the narrower cells, VASP's r²SCAN+rVV10 gave the saddles' heights over their two ends within 0.008 eV of this program's on average (1.0% of their mean size), and 0.04 eV at worst."], "outcome": "The top is a saddle that was converged on DFT's forces, with a negative curvature along its mode. DFT relaxations from its two sides gave the structures before and after it. Those could stop at 0.05 eV/Å, so either may be a shelf and no true minimum. The saddle's mode hardly changes the reacting I–H distance, so it's mainly another motion, such as a turn, a slide or an approach to the slab.", "top_above_the_reactants_eV": {"covered": {"rev-vdW-DF2": 0.3, "r²SCAN+rVV10": 0.29, "optB88-vdW": 0.31, "RPBE": 0.44, "range": "0.15 eV, 45% of their mean size (0.02 eV without RPBE)"}, "clean": {"rev-vdW-DF2": 0.02, "r²SCAN+rVV10": 0.01, "optB88-vdW": 0.03, "RPBE": 0.04}}, "top_above_the_free_molecule_eV": {"covered": {"r²SCAN+rVV10": -0.62, "RPBE": 0.2, "signs": "differ, but only by RPBE's"}, "clean": {"rev-vdW-DF2": -0.89, "r²SCAN+rVV10": -0.99, "optB88-vdW": -0.86, "RPBE": -0.27}}, "top_above_the_products_eV": {"covered": {"rev-vdW-DF2": 2.06, "r²SCAN+rVV10": 2.22, "optB88-vdW": 2.0, "RPBE": 1.96, "range": "0.26 eV, 13% of their mean size (0.22 eV without RPBE)"}, "clean": {"rev-vdW-DF2": 2.46, "r²SCAN+rVV10": 2.68, "optB88-vdW": 2.46, "RPBE": 2.41}}, "reaction_energy_eV": {"covered": {"rev-vdW-DF2": -1.76, "r²SCAN+rVV10": -1.92, "optB88-vdW": -1.69, "RPBE": -1.52, "range": "0.40 eV, 23% of their mean size (0.23 eV without RPBE)", "signs": "agree"}, "clean": {"rev-vdW-DF2": -2.44, "r²SCAN+rVV10": -2.66, "optB88-vdW": -2.44, "RPBE": -2.37}}, "rise_of_the_top_from_the_clean_face_eV": {"r²SCAN+rVV10": 0.37, "optB88-vdW": 0.32, "RPBE": 0.48, "signs": "agree"}, "rates": {"about": "By transition-state theory, at kT/h over the highest in free energy of the top and the two sides, with no tunnelling, diffusion or count of equivalent paths. Where two fragments meet, a constant is per site, and is to be multiplied by both coverages. The adsorbate's atoms vibrate harmonically on a rigid slab, with imaginary modes and those under 50 cm⁻¹ raised to that, which understates the entropy of what is loosely bound. They leave out the layer's own vibrations and the entropy of its arrangements.", "°C": [200, 300, 400], "forward": {"rev-vdW-DF2_zero_point_change_to_the_top_eV": -0.05, "rev-vdW-DF2_prefactor_over_the_top_at_300_°C_per_s": "7.7e+12", "log10_rate_constant_per_s": {"rev-vdW-DF2": [10.2, 10.7, 11.0], "r²SCAN+rVV10": [10.2, 10.7, 11.1], "optB88-vdW": [10.0, 10.5, 10.9], "RPBE": [8.7, 9.4, 10.0], "range": [1.5, 1.3, 1.1], "range_without_RPBE": [0.2, 0.2, 0.2]}}, "backward": {"rev-vdW-DF2_zero_point_change_to_the_top_eV": -0.06, "rev-vdW-DF2_prefactor_over_the_top_at_300_°C_per_s": "4.2e+13", "log10_rate_constant_per_s": {"rev-vdW-DF2": [-7.7, -3.9, -1.2], "r²SCAN+rVV10": [-9.4, -5.3, -2.4], "optB88-vdW": [-7.1, -3.4, -0.8], "RPBE": [-6.6, -3.0, -0.5], "range": [2.8, 2.3, 1.9], "range_without_RPBE": [2.3, 1.9, 1.6]}}, "from_the_gas": {"about": "Of an ideal gas that is trapped at every collision, and then either leaves or takes this step, on 15 sites a nm². It assumes a free way to where the path begins, which may be a ready hole in the layer, so the real chance may be orders of magnitude lower.", "collisions_per_site_and_s_at_10_Pa": [7100.0, 6500.0, 6000.0], "log10_chance_per_collision_if_the_way_in_is_free": {"rev-vdW-DF2": [0.0, 0.0, 0.0], "r²SCAN+rVV10": [0.0, 0.0, 0.0], "optB88-vdW": [0.0, 0.0, 0.0], "RPBE": [-4.3, -3.9, -3.5], "range": [4.3, 3.9, 3.5], "range_without_RPBE": [0.0, 0.0, 0.0]}}}, "in_rev-vdW-DF2": {"apart": {"HI*": "I to 1 Mo", "H*": "H to 2 Mo", "I*": "I to 3 Mo"}, "along_the_path": {"before": {"eV_against_the_top_on_the_structures_mesh": -0.13, "parting_I1–H2_Å": 1.65, "bonded": "I to 2 Mo"}, "top": {"eV_against_the_top_on_the_structures_mesh": 0.0, "parting_I1–H2_Å": 1.7, "bonded": "I to 2 Mo"}, "after": {"eV_against_the_top_on_the_structures_mesh": -1.67, "parting_I1–H2_Å": 3.04, "bonded": "I to 3 Mo; H to 2 Mo"}}, "at_the_top": {"bonds_to_the_slab_Å": {"I1–Mo(s)": [2.98, 3.3]}, "own_bonds_Å": {"I1–H2": 1.7}, "bader_charge_e": 0.1, "bader_charges_e": {"I1": 0.11, "H2": -0.01}, "work_function_eV": {"the_layer_alone": 5.94, "with_it": 5.41}, "wavenumbers_cm-1": "464i 32 44 67 386 1562", "to_the_nearest_spectators_Å": ["H2–O(l) 3.29", "H2–O(l) 3.30", "I1–O(l) 3.36"], "structure_Å": "I1 0.00 0.00 2.65; H2 0.00 1.61 2.12; Mo(s) -0.92 0.27 -0.17; Mo(s) 1.78 0.25 -0.11; O(l) -1.28 4.48 1.14; O(l) 1.42 4.42 1.11; O(l) -2.47 1.41 0.87"}}, "notes": ["On the clean face, the saddle's mode hardly changes the reacting I–H distance, so it's mainly another motion, such as a turn, a slide or an approach to the slab."], "doubts": ["The barrier to getting through the layer from the gas has no estimate here, and may be what limits this step.", "Some of these results are doubtful; see the notes after them."], "notes_on_the_results": {"doubts": ["In rev-vdW-DF2 1 of 5 starts of HI* on the clean face didn't stay as they were. The lowest of those became H* + I*, 2.49 eV below the given state, which may be short-lived."]}, "run_times": ["a search for a fragment's layers with the learned potential PET-MAD (89 atoms): 1,288 s on 16 vCPUs (AMD EPYC).", "anneals by molecular dynamics, and relaxations with a learned potential, and not DFT (76 atoms): 125 s on one shared H100.", "relaxations with a learned potential, and not DFT (76 atoms): 2 s on one shared H100.", "rev-vdW-DF2 relaxation of a slab in our DFT code, 5 runs (76 atoms): 40 to 64 s each on 16 vCPUs (AMD EPYC).", "rev-vdW-DF2 single point on a slab in our DFT code, with a search for lower electronic states, 3 runs (76 to 78 atoms): 17 to 775 s each on 16 vCPUs (AMD EPYC, Intel Xeon).", "a search for a fragment's poses with the learned potential PET-MAD (66 atoms): 102 s on 16 vCPUs (AMD EPYC).", "a search for a step's saddles with the learned potential PET-MAD, 3 runs (66 to 78 atoms): 617 to 2,318 s each on 16 vCPUs (AMD EPYC, Intel Xeon).", "a search for a fragment's poses among spectators with the learned potential PET-MAD (78 atoms): 318 s on 16 vCPUs (Intel Xeon).", "rev-vdW-DF2 search for a saddle and its ends in our DFT code, with the learned potential PET-MAD choosing the steps, 3 runs (78 atoms): 389 to 1,378 s each on 16 vCPUs (AMD EPYC, Intel Xeon).", "r²SCAN+rVV10 single point on a slab in our DFT code, with a search for lower electronic states, 2 runs (76 to 78 atoms): 117 to 200 s each on 16 vCPUs (AMD EPYC).", "optB88-vdW single point on a slab in our DFT code, with a search for lower electronic states, 2 runs (76 to 78 atoms): 35 to 103 s each on 16 vCPUs (AMD EPYC, Intel Xeon).", "RPBE single point on a slab in our DFT code, with a search for lower electronic states, 2 runs (76 to 78 atoms): 31 to 47 s each on 16 vCPUs (AMD EPYC).", "rev-vdW-DF2 force constants of an adsorbate by finite differences in our DFT code (78 atoms): 390 s on 16 vCPUs (Intel Xeon)."]}